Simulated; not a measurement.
{"formula": "Pd3Se2", "space_group": "Cmcm", "property": "plasma frequency and Fermi velocity", "method": {"name": "r²SCAN", "program": "The DFT code and BoltzTraP2 26.3.1", "known_error": "In our tests on 28 metals, its plasma frequencies missed the measured ones by 13% in the median and were mostly too high, most of all in the magnets Fe and FeSn, at 1.7 and 2.6 times the measured."}, "notes": ["BoltzTraP2 interpolated the bands from 1446 irreducible k-points. The sums over the Fermi surface are at 300 K, without spin–orbit coupling. The plasma frequency is Drude's, unscreened. All electrons are taken to have one mean free path λ, which isn't calculated. Correlations that make electrons heavier are left out."], "caution": "The crystal's structure or ground state is in some doubt; see the notes after the results.", "values": {"plasma_frequency_eV": 4.53, "rms_fermi_velocity_1e5_m_per_s": 4.98, "resistivity_times_mean_free_path_1e-16_ohm_m2": 12.7, "lowest_plasma_frequency_eV": 3.1, "highest_plasma_frequency_eV": 5.17, "resistivity_times_mean_free_path_along_best_axis_1e-16_ohm_m2": 10.4, "resistivity_times_mean_free_path_along_worst_axis_1e-16_ohm_m2": 23.0}, "structure": {"cell": {"a": 3.591, "b": 12.294, "c": 7.805}, "sites": [["Pd", "4c", 0, 0.4641, 0.25], ["Pd", "8f", 0, 0.3363, 0.5696], ["Se", "4a", 0, 0, 0], ["Se", "4c", 0, 0.2606, 0.25]], "relaxed_in": "r²SCAN", "starting_structure": "a calculated one from the Alexandria database"}, "ground_state": {"method": "r²SCAN", "program": "dft", "energy_above_hull_meV_per_atom": 76, "magnetic_order": "none"}, "notes_on_the_results": {"notes": ["The plasma frequency is 5.17 eV along c, 5.03 along a and 3.10 along b, with a root mean square of 4.53. On their own k-mesh, these sums have 0.55 states per eV and atom at the Fermi level.", "The resistivity times λ is 10.4 × 10⁻¹⁶ Ω m² along a, 10.5 along c and 23.0 along b, with a harmonic mean of 12.7.", "The remaining notes are on the crystal's structure and ground state.", "Another structure of this formula, one built by analogy with a form of Ni₃Se₂, in space group R32, lies 59 meV per atom below the crystal."]}, "run_times": {"this_property": ["r²SCAN single point with band energies, 8 runs (10 atoms, 288 k-points): from 12 s (bands at 96 k-points) to 24 s (bands at 320 k-points) on 16 vCPUs (AMD EPYC), summing to 2.5 min.", "BoltzTraP2, band interpolation and Boltzmann transport, 4 runs (10 atoms, 6 bands): from 3 s (96 irreducible k-points) to 11 s (1,446 irreducible k-points) on 4 vCPUs (AMD EPYC), summing to 23 s.", "Together these used 42 vCPU-minutes."]}}